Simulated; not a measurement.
{"formula": "Hg4TeSeS2", "space_group": "I-42m", "property": "core-level shift in X-ray photoemission", "of": {"line": "Hg 4f", "reference": "mercury, in space group 166"}, "method": {"name": "r²SCAN without spin–orbit coupling, with a core electron taken out of one atom in a supercell of 64 atoms, and the valence electrons relaxed (ΔSCF). Our own script subtracts the reference crystal's result", "program": "VASP 6.6.1", "known_error": "In our tests on 43 lines of metals it missed the measured shifts by 0.3 eV on average, and Pd's and Pt's in intermetallics were about 0.6 too high."}, "notes": ["A positive shift is a higher binding energy than the reference's. The initial-state part is from the level's depth in the ground state, and the screening part is positive where the hole is screened less well than in the reference. Satellites, vibrations and surfaces are left out.", "The level's depth is from the crystal's own cell, and the screening part from two runs of the supercell with the same settings, with the hole and without. There the hole's atom is a species of its own, and the others may have softer PAW files.", "The reference was calculated at its measured structure."], "caution": "Some of these results are doubtful; see the notes after them.", "values": {"binding_energy_from_the_fermi_level_eV": 99.52, "binding_energy_shift_eV": -0.38, "initial_state_part_eV": -0.71, "screening_part_eV": 0.33, "counted_from": "the Fermi level", "reference_counted_from": "the Fermi level"}, "structure": {"cell": {"a": 6.117, "c": 12.222}, "sites": [["Hg", "8i", 0.2406, 0.2406, 0.3649], ["Te", "2a", 0, 0, 0], ["Se", "2b", 0, 0, 0.5], ["S", "4d", 0, 0.5, 0.25]], "relaxed_in": "r²SCAN+rVV10", "starting_structure": "a calculated one from the Alexandria database"}, "ground_state": {"method": "r²SCAN+rVV10", "program": "our DFT code", "energy_above_hull_meV_per_atom": 45, "magnetic_order": "none"}, "notes_on_the_results": {"notes": ["The crystal has too few states at the Fermi level to take the hole's electron, so the supercell is left charged, with no correction for that. The energies may be too low by 0.1 to 0.3 eV.", "The remaining notes are on the crystal's structure and ground state.", "The ground state's bands, in r²SCAN+rVV10, touch or overlap only slightly, and that functional can close a real gap."]}, "run_times": {"this_property": ["VASP, r²SCAN ground state with its core levels, 2 runs: 39 s (1 atom, 22×22×22 k-mesh) and 2.4 min (8 atoms, 392 k-points) on 16 vCPUs.", "VASP, r²SCAN ΔSCF core-level binding energy from a ground state and a core-hole run, 3 runs: from 4.9 min (27 atoms, 50 k-points) to 30 min (64 atoms, 16 k-points) on 16 vCPUs (AMD EPYC), summing to 57 min.", "Together these used 16 vCPU-hours.", "Its runs, timed or not, include those on its reference."]}}